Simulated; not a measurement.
{"material": "amorphous SiO₂/largely crystalline HfO₂ with an oxide layer of 75% Al and 25% Li", "family": "dipole layers between amorphous silica and largely crystalline hafnia", "design": {"dopant": "Al", "codopant": "Li", "share": 25}, "added_cations_1e14_per_cm2": {"Al": 5.44, "Li": 1.81}, "method": "Learned potentials made this structure. NEP89 quenched the two films, and PET-MAD relaxed them, and then, with every mass set to 25 u, melted the middle of the stack at 5000 K, held it at 3200 K for 4.5 ps, cooled it to 1400 K in 9 ps and then to 100 K, and relaxed it. r²SCAN at 500 eV (PAW, Γ point, dipole correction) then relaxed it for up to 12 steps, towards 0.12 eV/Å. Atoms tagged 0 stayed where the potentials put them, and those tagged 2 moved as one body. The undoped stacks' and crystalline oxides' values were calculated beforehand in the DFT code, with the same PAW files. A threshold shift is the vacuum step of a blank, which is the same stack with a layer of HfO₂, less this stack's.", "check_against_measurements": "This method missed its check: for six elements, differences between mean shifts were 0.32 V off, where 0.25 was allowed and predicting no change gives 0.44. That supports a large change's direction, and not its size. The other quantities are unchecked. Measured with Al alone, in other stacks: +40 mV for each 10¹⁴/cm² (Suarez-Segovia et al., IEEE Electron Device Letters), and +0.12 V for 0.56 nm of its oxide (Zheng et al., IEEE Transactions on Electron Devices, 2022). No measured shift was compared for Li.", "limits": "There is no silicon channel, gate metal or fixed charge, and the layer was put at the interface by hand. The potentials have no explicit long-range electrostatics. PET-MAD's energies favour large dipoles more than r²SCAN's do, so it probably exaggerates differences between layers. The slab's free faces can set its gap. The melt's height is fixed by an assumed volume for each oxide, which the added thickness mostly repeats.", "note": "This is one small glass. Its step scatters from glass to glass by 0.6 to 1.2 V, depending on the layer, so only the mean of many is a prediction. A state's shares are as the DFT code divides it among the atoms, and another division would give other shares.", "zero_of_the_shifts": "The blank only adds HfO₂ to HfO₂, which should shift nothing, yet its vacuum step lies 0.26 ± 0.05 V from that of the stack with no layer, for an unknown cause. So the zero of these shifts is unsure by about that much, and those from the blank were mostly more negative than the measured ones.", "threshold_shift_of_all_cells_V": {"mean": -0.305, "standard_error": 0.081, "cells": 128, "mean_from_the_stack_with_no_layer": -0.041}, "r2SCAN": {"vacuum_step_hafnia_less_silica_eV": -1.842, "slab_gap_eV": 4.469, "highest_filled_state_shares": {"O": 0.94, "Si": 0.01, "Hf": 0.03, "Al": 0.02, "Li": 0.01}, "lowest_empty_state_shares": {"O": 0.42, "Si": 0.0, "Hf": 0.58, "Al": 0.0, "Li": 0.0}, "threshold_shift_V": -0.064, "largest_force_left_eV_per_angstrom": 0.093, "dopants": {"Al": {"effective_coordination_number": 4.04, "oxygen_bond_angstrom": 1.789, "share_of_its_oxygens_on_Si": 0.22, "share_of_its_oxygens_on_Hf": 0.67}, "Li": {"effective_coordination_number": 3.93, "oxygen_bond_angstrom": 2.055, "share_of_its_oxygens_on_Si": 0.38, "share_of_its_oxygens_on_Hf": 0.75}}, "Si_O_Si_bridges": 45, "oxygens_on_one_Si": 6, "O_O_bonds": 0}, "structure_from_the_learned_potentials": {"cell_angstrom": [10.5, 10.5, 28.0], "elements": "O O O O O Si O Si O O O O Si O Si O Si O Si O O O O Si O Si Si Si O Si O O O Si O Si Si O Si Si O O Si O O Si O Si O O O O O O O Si Si O O O O Si O O O O O O Si O O Si O Hf O O O O Hf Hf O O Hf O O Hf O O Hf O Hf O O O O O Hf O Hf O O O O O O O Hf O O O Hf Hf Hf O O Hf O Hf Hf O O O Hf Hf Hf O O O O O O Hf Hf Hf O O Hf O O O O O O Hf O O O O Al Al O O Al O Li O Al O Al Al O Li", "tags": "000101110101011001100000000101101110000000101101110011000101111110111101122221211211221121212222121122221221211221121212221111222112111211111212111111111111111111", "positions_angstrom": [[1.98, 3.914, 7.801], [7.871, 2.614, 7.919], [5.545, 5.747, 6.423], [5.591, 8.503, 10.408], [4.013, 0.08, 5.843], [2.353, 1.528, 11.65], [3.816, 4.458, 10.527], [1.009, 4.425, 11.564], [9.98, 6.447, 5.041], [8.544, 9.568, 11.497], [4.756, 4.007, 8.191], [6.757, 10.281, 17.413], [0.583, 4.335, 8.531], [6.457, 0.673, 11.486], [4.131, 8.522, 11.119], [0.914, 9.46, 8.781], [7.845, 2.907, 6.304], [1.621, 2.957, 11.813], [2.152, 10.344, 9.354], [8.814, 4.104, 5.783], [8.344, 1.584, 5.469], [6.611, 7.559, 8.1], [1.002, 4.284, 5.387], [5.262, 9.753, 6.459], [1.362, 9.98, 6.267], [8.335, 0.04, 5.991], [10.143, 5.045, 5.882], [7.76, 0.177, 10.612], [5.351, 8.254, 5.836], [5.874, 4.427, 13.249], [2.274, 0.636, 12.962], [2.798, 0.661, 8.095], [10.183, 4.53, 12.486], [8.286, 8.151, 12.268], [3.944, 1.629, 11.312], [9.176, 7.733, 5.68], [5.084, 4.227, 6.621], [10.095, 8.07, 6.976], [2.203, 3.553, 6.213], [0.196, 9.522, 7.332], [6.27, 3.27, 6.053], [4.989, 9.603, 8.046], [5.497, 1.97, 11.48], [9.394, 0.018, 7.246], [8.609, 1.516, 10.237], [5.185, 4.212, 9.703], [2.123, 1.965, 5.908], [3.55, 5.606, 11.645], [7.33, 9.943, 9.229], [6.201, 5.43, 10.071], [6.756, 10.362, 6.33], [8.835, 9.25, 5.062], [3.575, 7.024, 10.938], [6.985, 8.282, 13.249], [10.26, 2.956, 8.703], [2.582, 0.539, 6.495], [6.294, 7.138, 6.553], [3.172, 9.444, 10.208], [7.734, 7.048, 5.872], [4.641, 5.38, 12.81], [8.45, 4.226, 10.143], [7.592, 5.392, 10.94], [7.237, 4.973, 12.503], [2.075, 5.428, 12.254], [1.559, 0.91, 10.394], [10.331, 5.324, 7.484], [5.922, 2.852, 10.186], [0.816, 4.908, 10.025], [8.74, 2.827, 9.286], [5.725, 2.876, 12.809], [3.7, 4.014, 5.805], [6.142, 8.875, 8.953], [6.846, 2.232, 17.078], [1.739, 7.367, 21.431], [5.236, 0.684, 22.959], [10.488, 0.998, 21.132], [5.235, 3.491, 22.897], [1.69, 4.732, 18.093], [8.74, 2.117, 21.426], [5.066, 0.934, 16.689], [4.671, 10.122, 15.012], [1.736, 0.684, 22.954], [3.534, 3.566, 18.846], [9.805, 0.252, 16.086], [5.24, 8.744, 22.905], [5.24, 7.368, 21.435], [1.047, 5.917, 14.919], [0.011, 6.918, 17.491], [3.49, 10.033, 22.53], [5.24, 7.977, 19.304], [10.49, 10.035, 22.528], [8.918, 4.699, 18.717], [3.488, 0.999, 21.139], [8.739, 5.932, 22.956], [5.234, 5.931, 22.958], [6.993, 8.776, 20.954], [10.248, 4.403, 14.426], [10.488, 6.251, 21.136], [8.542, 0.977, 17.575], [4.092, 10.32, 17.921], [1.737, 5.931, 22.952], [3.488, 6.251, 21.136], [1.735, 3.492, 22.891], [6.988, 6.252, 21.143], [1.333, 3.249, 15.184], [3.482, 3.521, 20.941], [10.486, 4.78, 22.521], [3.653, 2.488, 17.202], [10.488, 8.772, 20.95], [7.093, 4.835, 17.022], [0.136, 3.543, 18.827], [3.484, 4.781, 22.522], [5.237, 2.117, 21.43], [8.963, 9.864, 18.673], [4.056, 2.048, 14.876], [6.99, 10.034, 22.534], [5.247, 2.422, 19.322], [1.737, 2.116, 21.423], [7.036, 8.743, 18.72], [1.742, 8.742, 22.9], [8.737, 3.493, 22.895], [10.483, 3.522, 20.938], [1.902, 6.272, 16.736], [5.304, 5.891, 16.438], [0.014, 8.453, 18.879], [9.292, 2.794, 14.989], [6.986, 3.525, 20.944], [6.989, 1.002, 21.145], [8.74, 8.744, 22.908], [8.547, 2.208, 19.246], [1.786, 7.537, 19.381], [6.987, 4.782, 22.527], [6.852, 3.601, 18.695], [3.422, 8.67, 18.721], [8.646, 7.434, 19.244], [8.743, 0.685, 22.956], [8.577, 6.175, 17.417], [1.775, 2.467, 19.383], [3.461, 4.969, 16.002], [3.546, 7.291, 17.222], [10.279, 2.312, 17.354], [3.497, 8.775, 20.949], [1.35, 9.554, 17.898], [8.74, 7.37, 21.436], [9.548, 7.789, 13.215], [6.069, 4.607, 14.828], [9.067, 6.024, 15.301], [8.162, 6.908, 11.142], [0.861, 9.86, 16.235], [0.242, 1.842, 15.68], [6.954, 7.364, 17.272], [0.928, 8.334, 15.474], [10.367, 7.276, 14.628], [5.051, 4.863, 18.434], [7.392, 3.459, 15.646], [1.756, 0.674, 15.532], [3.189, 0.581, 14.41], [4.266, 8.891, 12.666], [3.067, 3.257, 15.677], [5.365, 8.678, 14.013], [5.413, 7.266, 15.056], [7.243, 6.663, 14.332]]}, "structure_after_r2SCAN": {"cell_angstrom": [10.5, 10.5, 28.0], "elements": "O O O O O Si O Si O O O O Si O Si O Si O Si O O O O Si O Si Si Si O Si O O O Si O Si Si O Si Si O O Si O O Si O Si O O O O O O O Si Si O O O O Si O O O O O O Si O O Si O Hf O O O O Hf Hf O O Hf O O Hf O O Hf O Hf O O O O O Hf O Hf O O O O O O O Hf O O O Hf Hf Hf O O Hf O Hf Hf O O O Hf Hf Hf O O O O O O Hf Hf Hf O O Hf O O O O O O Hf O O O O Al Al O O Al O Li O Al O Al Al O Li", "tags": "000101110101011001100000000101101110000000101101110011000101111110111101122221211211221121212222121122221221211221121212221111222112111211111212111111111111111111", "positions_angstrom": [[1.98, 3.914, 7.801], [7.871, 2.614, 7.919], [5.545, 5.747, 6.423], [5.558, 8.488, 10.398], [4.013, 0.08, 5.843], [2.325, 1.495, 11.636], [3.772, 4.414, 10.518], [0.994, 4.391, 11.567], [9.98, 6.447, 5.041], [8.501, 9.528, 11.538], [4.756, 4.007, 8.191], [6.62, 10.079, 17.41], [0.583, 4.335, 8.531], [6.441, 0.641, 11.473], [4.091, 8.483, 11.089], [0.914, 9.46, 8.781], [7.845, 2.907, 6.304], [1.65, 2.945, 11.853], [2.139, 10.351, 9.348], [8.814, 4.104, 5.783], [8.344, 1.584, 5.469], [6.611, 7.559, 8.1], [1.002, 4.284, 5.387], [5.262, 9.753, 6.459], [1.362, 9.98, 6.267], [8.335, 0.04, 5.991], [10.143, 5.045, 5.882], [7.755, 0.146, 10.622], [5.351, 8.254, 5.836], [5.81, 4.364, 13.206], [2.205, 0.553, 12.909], [2.798, 0.661, 8.095], [10.136, 4.429, 12.448], [8.229, 8.088, 12.275], [3.915, 1.552, 11.286], [9.176, 7.733, 5.68], [5.084, 4.227, 6.621], [10.095, 8.07, 6.976], [2.203, 3.553, 6.213], [0.196, 9.522, 7.332], [6.27, 3.27, 6.053], [4.989, 9.603, 8.046], [5.459, 1.918, 11.453], [9.394, 0.018, 7.246], [8.607, 1.485, 10.236], [5.15, 4.184, 9.706], [2.123, 1.965, 5.908], [3.502, 5.578, 11.615], [7.334, 9.912, 9.238], [6.16, 5.401, 10.077], [6.756, 10.362, 6.33], [8.835, 9.25, 5.062], [3.546, 6.983, 10.877], [6.909, 8.183, 13.24], [10.26, 2.956, 8.703], [2.582, 0.539, 6.495], [6.294, 7.138, 6.553], [3.14, 9.438, 10.21], [7.734, 7.048, 5.872], [4.602, 5.348, 12.774], [8.424, 4.195, 10.14], [7.556, 5.351, 10.93], [7.188, 4.909, 12.489], [2.031, 5.432, 12.245], [1.528, 0.93, 10.36], [10.331, 5.324, 7.484], [5.883, 2.819, 10.18], [0.814, 4.888, 10.032], [8.741, 2.803, 9.283], [5.651, 2.816, 12.79], [3.7, 4.014, 5.805], [6.133, 8.865, 8.953], [6.729, 2.019, 17.013], [1.595, 7.139, 21.378], [5.093, 0.456, 22.906], [10.345, 0.77, 21.079], [5.092, 3.263, 22.844], [1.549, 4.505, 18.026], [8.596, 1.889, 21.373], [4.935, 0.732, 16.67], [4.581, 9.945, 15.0], [1.593, 0.456, 22.901], [3.405, 3.349, 18.794], [9.715, 0.012, 16.041], [5.096, 8.516, 22.852], [5.096, 7.14, 21.382], [0.93, 5.675, 14.88], [-0.116, 6.697, 17.428], [3.346, 9.805, 22.477], [5.107, 7.745, 19.255], [10.346, 9.807, 22.475], [8.816, 4.466, 18.655], [3.344, 0.771, 21.086], [8.595, 5.704, 22.903], [5.09, 5.703, 22.905], [6.849, 8.548, 20.9], [10.128, 4.184, 14.377], [10.344, 6.023, 21.084], [8.423, 0.742, 17.522], [3.952, 10.093, 17.878], [1.593, 5.703, 22.899], [3.344, 6.023, 21.083], [1.591, 3.264, 22.838], [6.844, 6.024, 21.09], [1.209, 3.029, 15.164], [3.338, 3.293, 20.888], [10.342, 4.552, 22.468], [3.515, 2.272, 17.156], [10.344, 8.544, 20.897], [6.96, 4.628, 17.002], [0.022, 3.312, 18.767], [3.341, 4.553, 22.47], [5.093, 1.889, 21.376], [8.834, 9.628, 18.615], [3.96, 1.867, 14.837], [6.846, 9.806, 22.482], [5.109, 2.195, 19.264], [1.593, 1.888, 21.37], [6.9, 8.518, 18.672], [1.598, 8.514, 22.847], [8.593, 3.265, 22.842], [10.34, 3.294, 20.885], [1.788, 6.065, 16.674], [5.184, 5.72, 16.386], [-0.119, 8.222, 18.821], [9.18, 2.57, 14.926], [6.843, 3.297, 20.89], [6.845, 0.774, 21.092], [8.596, 8.516, 22.855], [8.4, 1.966, 19.187], [1.65, 7.308, 19.332], [6.843, 4.554, 22.474], [6.722, 3.366, 18.628], [3.288, 8.446, 18.674], [8.51, 7.202, 19.196], [8.599, 0.457, 22.903], [8.455, 5.954, 17.371], [1.648, 2.238, 19.332], [3.347, 4.762, 15.952], [3.433, 7.073, 17.178], [10.154, 2.081, 17.304], [3.353, 8.547, 20.896], [1.222, 9.326, 17.855], [8.596, 7.142, 21.383], [9.468, 7.693, 13.24], [5.992, 4.507, 14.788], [8.956, 5.813, 15.252], [8.124, 6.863, 11.136], [0.781, 9.632, 16.181], [0.121, 1.614, 15.626], [6.847, 7.163, 17.218], [0.878, 8.084, 15.455], [10.279, 7.06, 14.603], [4.911, 4.643, 18.384], [7.261, 3.252, 15.587], [1.664, 0.45, 15.474], [3.109, 0.403, 14.355], [4.203, 8.806, 12.652], [2.947, 3.053, 15.631], [5.286, 8.536, 13.994], [5.311, 7.123, 15.029], [7.152, 6.522, 14.286]]}, "run_times": ["melt and quench of 2 cells with the learned potential PET-MAD, 64 runs (162 atoms): 2,732 to 5,122 s each on 4 vCPUs (AMD EPYC, Intel Xeon).", "r²SCAN relaxation, 128 runs (162 atoms): 128 to 1,038 s each on 16 vCPUs (AMD EPYC, Intel Xeon).", "HSE06 single point, 4 runs (162 atoms): 562 to 957 s each on 16 vCPUs (AMD EPYC, Intel Xeon)."]}